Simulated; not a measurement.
{"formula": "Sr4BiAsO", "space_group": "I4mm", "property": "second-order optical susceptibility", "method": {"name": "r²SCAN perturbation theory to third order, for the electrons at low frequency with the ions held, on the structure from r²SCAN+rVV10", "program": "The DFT code, with our own scripts for the figures over directions", "known_error": "In our tests on CdTe, ZnGeP₂, GaAs and ZnO, whose gaps in r²SCAN are under 1.5 eV, the largest entries were 1.2, 1.2, 1.35 and 3.2 times those measured with infrared light (ZnO's by Zu et al., arXiv:2304.14532), and a smaller entry was far rougher."}, "notes": ["The response has local fields but no excitons, and keeps r²SCAN's own gap, which is about 1.5 eV on its k-mesh, though a mesh can miss the band edges.", "d is half of χ⁽²⁾, in Voigt's notation with x, y and z along a, b and c. Symmetry, and Kleinman's at low frequency, gives the entries that aren't listed, and all change sign in the inverted crystal.", "A powder's d is Kurtz and Perry's root mean square over orientations, which ignores phase matching. The largest d is a size, without its sign.", "If spin–orbit coupling, which this response leaves out, makes the real gap narrower than r²SCAN's is without it, the electrons' response is probably larger.", "Where a cation has a lone pair, as Pb, Bi and Sn can, r²SCAN can greatly overstate the polar distortion, as it did in PbTiO₃ and Sn₂P₂S₆.", "The tests that give the known error had no compound of Bi.", "The remaining notes are on the crystal's structure and ground state.", "Without spin–orbit coupling, the gap in r²SCAN+rVV10 of a compound of Pb, Bi or Po can be far wider than the real one, as it is in PbTe and Bi₂Te₃.", "With spin–orbit coupling a gap in r²SCAN+rVV10 is usually too narrow, so it needn't be nearer the real one than the gap without."], "values": {"powder_d_pm_per_V": 7.29, "largest_d_with_pump_and_harmonic_polarised_alike_pm_per_V": 10.5, "light_polarised_for_that_d": "along c", "d_pm_per_V": {"d33": 10.5, "d31": -7.37}, "refractive_indices_for_light_polarised": {"across c": 2.74, "along c": 2.653}, "miller_ratio_pm_per_V": 0.028}, "structure": {"cell": {"a": 4.888, "c": 17.271}, "sites": [["Sr", "2a", 0, 0, 0], ["Sr", "2a", 0, 0, 0.3514], ["Sr", "4b", 0, 0.5, 0.1586], ["Bi", "2a", 0, 0, 0.8036], ["As", "2a", 0, 0, 0.5315], ["O", "2a", 0, 0, 0.143]], "relaxed_in": "r²SCAN+rVV10", "starting_structure": "a calculated one, made by putting other elements into a structure from the Materials Project or the Crystallography Open Database and relaxing it with the learned potential PET-OMat"}, "ground_state": {"method": "r²SCAN+rVV10", "program": "dft", "energy_above_hull_meV_per_atom": 0, "magnetic_order": "none"}, "notes_on_the_results": {"notes": ["Miller's ratio is the powder's d over the cube of the mean linear susceptibility. The run bounds its own numerical error at 0.01 pm/V in an entry of d."]}, "run_times": {"this_property": ["r²SCAN DFPT Raman tensors and χ⁽²⁾ with their ground state (7 atoms, 5×5×5 k-mesh, 12×12×12 k-mesh for the density and further k-points of its own for the field's response): 7.8 min on 16 vCPUs (Intel Xeon)."]}}